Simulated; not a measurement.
{"step": "Co(tmeda)Cl2* → Co(CH3N(CH2)CH2CH2N(CH3)CH3)Cl2* + H*", "covered_by": "Co*, 32 in the cell, or 20.5 a nm²", "abbreviations": {"tmeda": "tetramethylethylenediamine, C6H16N2"}, "face": "CoSi(100)", "about": "Part of a network of reactions for the thermal atomic layer deposition of CoSi on itself. The slab was cut from the crystal at rev-vdW-DF2's lattice (a = 4.419 Å), and is 7.5 Å thick, with its lowest 50% of atoms held and Co and Si outermost. In rev-vdW-DF2 it had the lowest surface energy, by only 1 to 3%, of 29 endings of 6 low-index faces that aren't polar, each in its smallest cell, at chemical potentials midway between those of the film's equilibria with its two neighbouring solids. In rev-vdW-DF2's tests of this slab with Cl, CO and an adatom, a finer k-mesh than the energies' moved an energy of adsorption by up to 0.008 eV (0.5%), a wider cell (where the site was the same) by 0.005 eV (0.3%), and more held layers by 0.01 eV (0.7%), where the percentages are of those energies' mean size. The clean slab has no moment in rev-vdW-DF2, but r²SCAN+rVV10 has a magnetic state that is 20 meV an atom lower, which isn't used.", "method": "Plane-wave PAW DFT in our DFT code. rev-vdW-DF2 made the structures and vibrations, from starts that learned potentials proposed, and r²SCAN+rVV10, optB88-vdW and RPBE are single points on those structures. optB88-vdW is close kin to rev-vdW-DF2, so their agreement shows little. RPBE has no dispersion, so it binds large fragments too weakly, to the slab and to each other. A star marks what is adsorbed. Energies are electronic, with no zero-point energy unless they say so. PET-MAD ran with D3 dispersion. The slab is Co64Si64, with its lowest 64 atoms held, in a cell of 1.56 nm² by 27.5 Å, with a dipole correction. Its k-mesh is 2×2 shifted for structures and 2×2 shifted for energies, which are extrapolated from a Gaussian smearing of 0.2 eV. Each energy had a search for lower electronic states. rev-vdW-DF2's also tested for a magnet, and the other methods have spin only where it found one. In a bond or a structure the slab's atoms are marked (s) and the layer's (l), and z is from the slab's highest atom under the layer alone. Atoms count as bonded within 1.22 times the sum of their covalent radii plus 0.1 Å, and hollows of different stacking aren't told apart. Wavenumbers are with the slab held still, so by the reduced mass the stretch of a bond to one of its atoms is too low, by up to about half where that atom is much the lighter. The layer is held still too, so the stretch of a heavy atom's bond to one of its light atoms can be several times too low. The layer serves as the surface. Its atoms stay near their places in the lowest arrangement found in which all touch the slab, and none of the slab's moves by over about 1.8 Å. Each energy is taken against that layer alone. Whatever the equation names is added to the whole layer. Whether such a layer would form, or last at a process's temperature, isn't tested here. Each reactant and product is at its lowest found, in a cell of its own with the whole layer.", "the_layer_alone_in_rev-vdW-DF2": {"copies_by_their_bonds": {"Co to 1 Co and 1 Si": 16, "Co to 2 Co and 3 Si": 8, "Co to 3 Co and 2 Si": 8}, "contacts_of_bonding_length_between_copies": {"Co–Co": 96}}, "search": "The learned potential PET-MAD began 18 scans and 40 guesses with the bonds half made, and refined the lowest. Another search began from a low pose of Co(tmeda)Cl2* that DFT had relaxed, and DFT also tried pulling that apart. DFT tried only the lowest few paths, and a lower one may exist. Moves between sites are taken to be faster than the step.", "known_errors": ["Against 15 barriers of small molecules on Ru, Rh, Ir and NiAl, derived from measurements (three are those of functionals that match molecular beams, one of them RPBE), the mean absolute error was 0.41 eV (46% of the mean size) in rev-vdW-DF2, 0.50 (55%) in r²SCAN+rVV10, 0.35 (39%) in optB88-vdW and 0.16 (18%) in RPBE. On average rev-vdW-DF2 put the 7 from the gas 0.56 eV (77%) too low, the 5 splittings on the surface 0.29 eV (31%) too low and the 3 recombinations 0.28 eV (22%) too high. In rev-vdW-DF2, 29 differences between them of over 0.2 eV (0.87 on average) were 58% off, and 86% had the right sign. So rev-vdW-DF2 missed our pass mark (0.2 eV and 25%, with differences under 50% off and 85% right in sign). RPBE met it. Trends between faces are barely tested. No measured case had a halogen, a precursor or a large ligand, or was on Mo or a silicide.", "In all 26 whole reactions that were checked against tabulated enthalpies (of metal halides, carbonyls and RuO₄), all four methods put the way from the gaseous precursor to the film too far uphill, by a mean 1.6 to 1.9 eV a molecule (47% to 57% of the mean size). Their spread doesn't show this error, and how it's shared among the steps is unknown.", "That check is of clean faces. Among spectators only two values were checked, water's binding among O on Ru and CO's barrier to burning among O on Rh (with 0.44 of a layer, against the measured 0.5), and the mean absolute error was 0.18 eV (20% of the mean size) in rev-vdW-DF2, 0.33 (37%) in r²SCAN+rVV10, 0.18 (21%) in optB88-vdW and 0.27 (30%) in RPBE. These are too few for a pass.", "A lower arrangement may exist. A fragment that is no step's reactant has seldom had such a start.", "Of 161 random states and tops on covered faces, a search twice as long from another seed found one lower by over 0.1 eV for 29 (18%), by 1.12 eV at most, and only a higher one for 25. It found one for 1 of the 2 that had none.", "In 14 random cases with no spin in the narrower cells, VASP's r²SCAN+rVV10 gave the saddles' heights over their two ends within 0.008 eV of this program's on average (1.0% of their mean size), and 0.04 eV at worst."], "outcome": "On the lowest proposed path DFT couldn't converge this step's saddle, so the barrier is only an estimate, which may be too high or too low. The top is no stationary point: DFT relaxed it with its reacting coordinates held where PET-MAD's path was highest, and with springs on any other bond within the adsorbate that was about to part. ", "top_above_the_reactants_eV": {"clean": {"rev-vdW-DF2": 1.22, "r²SCAN+rVV10": 1.28, "optB88-vdW": 1.27, "RPBE": 1.11}}, "top_above_the_free_molecule_eV": {"clean": {"rev-vdW-DF2": -2.5, "optB88-vdW": -2.39, "RPBE": -0.03}}, "in_rev-vdW-DF2": {"apart": {"Co(tmeda)Cl2*": "Co to 2 Co; Cl to 2 Co (×2)"}, "at_the_top": {"bonds_to_the_slab_Å": {"Co1–Co(l)": [2.38, 2.55, 2.62], "C7–Co(l)": [2.07], "H10–Co(l)": [1.52], "Cl26–Co(l)": [2.22, 2.28], "Cl27–Co(l)": [2.25, 2.28]}, "own_bonds_Å": {"Co1–N6": 2.19, "C2–N6": 1.48, "N6–C7": 1.5, "N6–C11": 1.5, "C11–C14": 1.53, "C14–N17": 1.48, "N17–C18": 1.48, "N17–C22": 1.48, "Co1–Cl26": 2.52, "Co1–Cl27": 2.47}, "bader_charge_e": -0.52, "bader_charges_e": {"Co1": 0.61, "C2": 0.28, "N6": -0.91, "C7": 0.1, "C11": 0.29, "C14": 0.32, "N17": -0.94, "C18": 0.31, "C22": 0.31, "Cl26": -0.54, "Cl27": -0.55}, "work_function_eV": {"the_layer_alone": 5.01, "with_it": 3.75}, "moment_of_the_cell_μB": {"the_layer_alone": 54.99, "with_it": 54.64}, "wavenumbers_cm-1": "971i 31 53 68 75 101 110 112 117 148 153 165 174 199 208 220 237 255 269 274 287 311 322 347 373 436 450 471 497 527 590 764 768 809 891 924 951 995 1009 1034 1040 1084 1103 1105 1149 1173 1181 1214 1232 1263 1270 1328 1357 1381 1390 1401 1414 1423 1431 1433 1437 1442 1448 1454 1460 1870 2860 2875 2877 2884 2889 2898 2931 2938 2989 2995 3004 3009 3062 3067 3071"}}, "notes": ["Co(tmeda)Cl2* is bound differently on the clean face (Co to 2 Co and 2 Si; N to 1 Co; Cl to 1 Co (×2)), so the two faces' values are of unlike states."], "doubts": ["Some of these results are doubtful; see the notes after them."], "notes_on_the_results": {"doubts": ["Co(tmeda)Cl2* has a moment, but r²SCAN+rVV10 would make the whole slab a magnet. So that method ran without spin, and its energy includes rev-vdW-DF2's change with spin, of -6.86 eV.", "Co(tmeda)Cl2* has a moment in RPBE that differs from rev-vdW-DF2's by over 2 μB, so that energy may include the slab's own magnetism.", "In rev-vdW-DF2 3 of 4 starts of Co(tmeda)Cl2* didn't stay as they were. The lowest of those became Co(tmeda)* + 2 Cl*, 0.79 eV below the given state, which may be short-lived.", "On PET-MAD 21 of 112 starts of Co(tmeda)Cl2* broke up, so it may split as it lands. Its state is only the lowest that stayed whole.", "Co(tmeda)Cl2* on the clean face has a moment, but r²SCAN+rVV10 would make the whole slab a magnet. So that method ran without spin, and its energy includes rev-vdW-DF2's change with spin, of -0.00 eV.", "The top has a moment, but r²SCAN+rVV10 would make the whole slab a magnet. So that method ran without spin, and its energy includes rev-vdW-DF2's change with spin, of -6.45 eV.", "The layer alone has a moment, but r²SCAN+rVV10 would make the whole slab a magnet. So that method ran without spin, and its energy includes rev-vdW-DF2's change with spin, of -6.51 eV."]}, "run_times": ["a search for a fragment's layers with the learned potential PET-MAD (165 atoms): 9,446 s on 16 vCPUs (AMD EPYC).", "anneals by molecular dynamics, and relaxations with a learned potential, and not DFT (160 atoms): 124 s on one shared H100.", "relaxations with a learned potential, and not DFT (160 atoms): 2 s on one shared H100.", "rev-vdW-DF2 relaxation of a slab in our DFT code, 4 runs (160 atoms): 483 to 549 s each on 16 vCPUs (AMD EPYC).", "rev-vdW-DF2 single point on a slab in our DFT code, with a search for lower electronic states, 6 runs (160 to 187 atoms): 83 to 1,516 s each on 16 vCPUs (AMD EPYC, Intel Xeon).", "a search for a fragment's poses with the learned potential PET-MAD (187 atoms): 3,468 s on 16 vCPUs (AMD EPYC).", "a search for a step's saddles with the learned potential PET-MAD, 2 runs (187 atoms): 2,170 to 5,166 s each on 16 vCPUs (AMD EPYC, Intel Xeon).", "rev-vdW-DF2 search for a saddle and its ends in our DFT code, with the learned potential PET-MAD choosing the steps, 3 runs (187 atoms): 11,660 to 38,862 s each on 16 vCPUs (AMD EPYC, Intel Xeon).", "r²SCAN+rVV10 single point on a slab in our DFT code, with a search for lower electronic states, 2 runs (160 to 187 atoms): 435 to 451 s each on 16 vCPUs (Intel Xeon).", "optB88-vdW single point on a slab in our DFT code, with a search for lower electronic states, 2 runs (160 to 187 atoms): 608 to 1,911 s each on 16 vCPUs (AMD EPYC).", "RPBE single point on a slab in our DFT code, with a search for lower electronic states, 2 runs (160 to 187 atoms): 1,016 to 1,118 s each on 16 vCPUs (AMD EPYC).", "rev-vdW-DF2 force constants of an adsorbate by finite differences in our DFT code, 5 runs (187 atoms): 2,073 to 5,613 s each on 16 vCPUs (AMD EPYC, Intel Xeon)."]}